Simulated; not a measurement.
{"formula": "CaNiGeSi", "space_group": "Cmcm", "property": "electric field gradients and quadrupole couplings", "method": {"name": "r²SCAN", "program": "our DFT code", "known_error": "In our tests on 74 crystals, 83 quadrupole couplings of various elements lay typically 10% from the measured ones, and within 25% four times in five, though small ones can be far off."}, "notes": ["The gradients are for atoms at rest. Vzz is the tensor's principal value of largest size. A coupling is the size of eQVzz/h, for the isotope's tabulated quadrupole moment Q (Stone, IAEA, INDC(NDS)-0833, 2021).", "The gradient at Ni is less sure than the known error says. In our repeats of gradients over 0.3 × 10²¹ V/m² that passed our other checks, our DFT code's and VASP's sizes differed by over a quarter at 17 of 48 sites of Ni and 12 of 44 of Ir, against 4% of all others."], "caution": "Some of these results are doubtful; see the notes after them.", "values": {"sites": {"Ca": {"Vzz_1e21_V_per_m2": 1.41, "asymmetry": 0.52, "Vzz_axis": "along b", "isotope": "43Ca", "quadrupole_coupling_size_MHz": 1.39, "highest_NQR_line_MHz": 0.29}, "Ni": {"Vzz_1e21_V_per_m2": 1.48, "asymmetry": 0.75, "isotope": "61Ni", "quadrupole_coupling_size_MHz": 5.81, "highest_NQR_line_MHz": 3.17}, "Ge": {"Vzz_1e21_V_per_m2": 4.34, "asymmetry": 0.58, "isotope": "73Ge", "quadrupole_coupling_size_MHz": 20.5, "highest_NQR_line_MHz": 3.33}, "Si": {"Vzz_1e21_V_per_m2": -3.44, "asymmetry": 0.31}}}, "structure": {"cell": {"a": 4.087, "b": 17.077, "c": 3.958}, "sites": [["Ca", "4c", 0, 0.11, 0.25], ["Ni", "4c", 0, 0.3188, 0.25], ["Ge", "4c", 0, 0.4568, 0.25], ["Si", "4c", 0, 0.7502, 0.25]], "relaxed_in": "r²SCAN", "starting_structure": "a guess, made by putting other elements into another crystal's structure, and relaxing or resizing it with learned potentials"}, "ground_state": {"method": "r²SCAN", "program": "our DFT code", "energy_above_hull_meV_per_atom": 0, "magnetic_order": "none"}, "notes_on_the_results": {"notes": ["At Ni, Ge and Si, a coarser mesh of k-points may change the gradient by up to a quarter, or by 0.04 × 10²¹ V/m² where it is small."]}, "run_times": {"this_property": ["Our DFT code, r²SCAN single point with electric field gradients, 2 runs (8 atoms): 10 s (1,404 k-points) and 20 s (3,072 k-points) on 16 vCPUs (AMD EPYC)."]}}